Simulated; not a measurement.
{"formula": "Ra2SrSe3", "space_group": "P-3m1", "property": "point defect", "of": {"defect": "Ra vacancy"}, "method": {"name": "HSE06 supercell at one k-point, with the atoms held where r²SCAN+rVV10 left them after a search in PBEsol, and corrected for its size", "program": "VASP 6.6.1, with our DFT code for the band gap and the permittivities, and pydefect 0.10.1 for the correction", "known_error": "This sort of defect wasn't checked systematically, but donors' levels deeper than 0.1 eV were 0.3 eV from measured ones on average, and anion vacancies' 0.5 eV; it binds localised holes less deeply than our study in r²SCAN, by up to 2 eV in the widest gaps."}, "notes": ["Charges from +4 to −2 were calculated, in a supercell of 54 atoms whose images lie 14.0 Å apart. There, at one mean-value k-point, away from Γ, VASP relaxed 39 defect structures with PBEsol, and then, with r²SCAN+rVV10, the best at each charge that the defect held. A relaxation stops, often at its first step in the second functional, once it is predicted to gain under 4 meV more in the first or 8 meV in the second, and that gain is counted. One that runs out of steps may have up to 50 meV left. The size correction (after Kumagai and Oba) uses a static permittivity of 11.4 to 11.6 by axis.", "At a charge of 0 or above, the vacancy's holes can bond the anions around it in many ways. So further starting structures brought those anions together, or moved one towards the empty site. The most promising new structures, if any, were also relaxed in r²SCAN+rVV10, and count where it finds them clearly lower. A still lower one isn't ruled out.", "Only the nearest neighbours are listed, so longer bonds may be left out.", "The remaining notes are on the crystal's structure and ground state.", "Nearly all the compounds of Ra from which the hull is built are copies of like elements' compounds, so a missing competing phase is likelier than usual.", "The gap in r²SCAN+rVV10 is typically 20 to 30% too narrow, by our tests.", "With spin–orbit coupling a gap in r²SCAN+rVV10 is usually too narrow, so it needn't be nearer the real one than the gap without."], "caution": "Some of these results are doubtful; see the notes after them.", "values": {"host_band_gap_eV": 2.96, "stable_charges": null, "transition_levels": [{"charges": "+2/-2", "above_valence_band_eV": null, "below_conduction_band_eV": null}]}, "structure": {"cell": {"a": 4.67, "c": 11.512}, "sites": [["Ra", "2d", "1/3", "2/3", 0.3243], ["Sr", "1a", 0, 0, 0], ["Se", "1b", 0, 0, 0.5], ["Se", "2d", "1/3", "2/3", 0.8514]], "relaxed_in": "r²SCAN+rVV10", "starting_structure": "a guess, made by putting other elements into another crystal's structure, with its cell estimated from like compounds, by learned potentials and a fit to DFT's volumes"}, "ground_state": {"method": "r²SCAN+rVV10", "program": "our DFT code", "energy_above_hull_meV_per_atom": 22, "magnetic_order": "none"}, "notes_on_the_results": {"notes": ["VASP then ran HSE06 on seven of the defect's structures and on the perfect cell, with the atoms held. Those are the states that were stable in r²SCAN or might become so, and the hybrid hasn't tested any other charge. The valence-band top is the perfect cell's highest level, moved by r²SCAN's step from its k-point to the true top, and the gap of 3.0 eV is HSE06's by our DFT code. These values leave out spin–orbit coupling, which narrows the ground state's gap by 0.14 eV.", "As the Fermi level rises through the gap, the defect's charge seems to go from +2 to −2. (+2/−2) isn't settled: at a charge of −1, the study in r²SCAN, with self-interaction taken out, traps its hole, and the hybrid binds it less than that study does, and by under 0.6 eV if at all, on a structure from that study. Whatever that state's energy, the charges 0 and −2 cross 0.59 eV above the valence-band top and 2.37 eV below the conduction-band bottom. The charge of +2 may not be stable at all, since the state at a charge of −1 may lie lower.", "Counting from the valence-band top, the study from r²SCAN+rVV10's energies, in the same gap, has (+2/−1) unsettled at 0.54 eV; (−1/−2) at 0.98 eV. That study's energy at a charge of −1 isn't plain r²SCAN's, whose self-interaction tends to spread a carrier. The trapped hole's energy is taken from its orbital, as calculated in the same structure without that carrier.", "At a charge of −2, its 6 nearest Se (at first 3.37 Å away) move about 0.15 Å outwards. At a charge of +2, one Se atom nearby moves 3.1 Å, into the empty site, and then has 2 Se at 2.41 Å.", "With self-interaction taken out, the study in r²SCAN traps a hole 0.98 eV from the valence-band top, at a charge of −1. Methods can differ by half an eV or more on such a carrier, even on one structure.", "These further numbers aren't settled. A state at a charge of −1 isn't counted, since a carrier is bound less than in r²SCAN with its self-interaction taken out. If it is counted, then by HSE06's own states, at +4, +3, +2, +1, 0, −1 and −2, the metastable (−1/−2) lies 0.50 eV above the valence-band top, and (+2/−2) lies 0.72 eV above the valence-band top.", "HSE06 often makes so wide a gap too narrow, by a few tenths of an eV or, in the widest, by over 2 eV, so levels may lie further from one edge or both than is given, and one just inside the true gap may be missed."]}, "run_times": {"this_property": ["Our DFT code, r²SCAN single point, 2 runs (6 atoms): 9 s (50 k-points) and 15 s (243 k-points) on 4 vCPUs (Intel Xeon).", "Our DFT code, r²SCAN single point with band energies, 3 runs (6 atoms): from 8 s (72 k-points, bands at 4 k-points) to 17 s (50 k-points, bands at 52 k-points) on 4 vCPUs (Intel Xeon), summing to 38 s.", "Our DFT code, HSE06 single point with band energies (6 atoms, 50 k-points, bands at 1 k-point): 1.7 min on 16 vCPUs (Intel Xeon).", "Our DFT code, r²SCAN DFPT Γ-point phonons, permittivity and Born charges with their ground state (6 atoms, 72 k-points, 72-point k-mesh for the field's response in a reduced basis, 400-point k-mesh for the sum of the electric susceptibility): 3.1 min on 16 vCPUs (Intel Xeon).", "pydefect, finite-size charge corrections, 51 runs: 1 to 3 s each on 4 vCPUs, summing to 2.1 min.", "Its runs, timed or not, include those on the perfect crystal, and the semilocal search for the defect's structures."]}}